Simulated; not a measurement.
{"formula": "Ba2Ag3Sn6", "space_group": "P-62m", "property": "relaxed structure and formation energy", "method": {"name": "r²SCAN", "program": "our DFT code", "known_error": "On alloys and other crystals with few anions or none in our tests, it missed measured formation enthalpies by 0.05 eV per atom and volumes by 1.5% on average. Its competing phases and elements may have used any of our builds. Put on one zero, their energies agreed within 0.13 meV per atom in nine of ten, but about one magnetic run in fifty ended in another state."}, "notes": ["A learned potential took the relaxation's first steps, and DFT finished it. No distortion of lower symmetry was looked for, except any that an order of spins or orbitals brings, so the crystal may be unstable against one.", "The values with spin–orbit coupling rest on a further run, with no atom moved. All the others leave it out.", "The hull is built from a list of measured and predicted phases of these elements, in the same method. Most of those were relaxed by a learned potential and then loosely by DFT, which in a few left the potential's cell as it was.", "In our tests the cohesive energies of 22 transition metals missed by 0.4 eV per atom on average, and a compound carries its elements' errors in proportion.", "The states at the Fermi level are averaged over about 0.1 eV.", "A label such as Sn1 counts that element's sites, in the structure's order.", "The formation energy is relative to bcc Ba, fcc Ag and grey Sn.", "Our list of phases has no other structure of this formula, so none was compared.", "r²SCAN puts grey tin, the reference for Sn, about 0.1 eV per atom too far below white tin, the metal (against the real difference in Mehl et al., arXiv:2010.07168). So a metal's formation energy can be about 0.1 eV too high for each Sn atom, as our fit to measured intermetallics also finds, with a wide scatter. That changes its energy above the hull only where elemental Sn is a competing phase."], "structure": {"cell": {"a": 8.581, "c": 4.901}, "sites": [["Ba", "2c", "1/3", "2/3", 0], ["Ag", "3g", 0.3541, 0, 0.5], ["Sn", "3f", 0.2004, 0, 0], ["Sn", "3g", 0.6791, 0, 0.5]], "relaxed_in": "r²SCAN", "before_relaxation": {"source": "a calculated one from the Alexandria database", "space_group": "P-62m", "cell": {"a": 8.675, "c": 4.904}, "sites": [["Ba", "2c", "1/3", "2/3", 0], ["Ag", "3g", 0.3586, 0, 0.5], ["Sn", "3f", 0.2007, 0, 0], ["Sn", "3g", 0.6822, 0, 0.5]]}}, "values": {"formation_energy_eV_per_atom": -0.303, "energy_above_hull_meV_per_atom": 99, "cohesive_energy_eV_per_atom": 3.23, "band_gap_eV": 0.0, "states_at_fermi_level_per_eV_per_atom": 0.37, "unenhanced_sommerfeld_coefficient_mJ_per_K2_per_mol_of_atoms": 0.88, "density_g_per_cm3": 6.96, "volume_Å3_per_atom": 28.41, "magnetic_order": "none", "formation_energy_with_spin_orbit_eV_per_atom": -0.303, "band_gap_with_spin_orbit_eV": 0.0, "states_at_fermi_level_with_spin_orbit_per_eV_per_atom": 0.38, "dimensions_of_bonding": 3, "is_polar": false, "nearest_neighbours_Å": {"Ag–Sn": 2.78, "Ba–Sn": 3.57}, "neighbours": {"Ba": "9 Sn (3 at 3.57 and 6 at 3.81 Å) and 6 Ag at 3.70 Å", "Ag": "5 Sn (2 at 2.78, 1 at 2.79 and 2 at 2.91 Å) and 4 Ba at 3.70 Å", "Sn1": "2 Ag at 2.78 Å, 6 Sn (2 at 2.98 and 4 at 3.44 Å) and 2 Ba at 3.57 Å", "Sn2": "3 Ag (1 at 2.79 and 2 at 2.91 Å), 4 Sn at 3.44 Å and 4 Ba at 3.81 Å"}, "lowest_mixture_of_other_formulas": [{"formula": "BaAgSn3", "space_group": "I4mm", "share_of_atoms": 0.909, "formation_energy_eV_per_atom": -0.442, "structure_is_by_analogy": true}, {"formula": "Ag", "share_of_atoms": 0.091}], "energy_above_that_mixture_meV_per_atom": 99}, "repeats": [{"of": "relaxation and ground state", "report": ["VASP relaxed Ba₂Ag₃Sn₆ again in r²SCAN, from our DFT code's structure but with its own starting spins, with VASP's own PAW files and energies of the elements. Our DFT code's values are in brackets.", "It has space group P-62m, with a = 8.586 Å (8.581 Å), c = 4.903 Å (4.901 Å), and no atom shifted by more than 0.002 Å within the cell.", "Formation energy: −0.304 eV per atom (−0.303).", "Volume: 28.46 Å³ per atom (28.41).", "Gap: 0.00 eV (0.00)."], "run_times": {"this_calculation": ["The learned potential PET-OMat, finite-difference Hessian to precondition DFT's relaxation, 2 runs (11 atoms): 9 to 10 s each on 4 vCPUs (AMD EPYC)."]}}], "notes_on_the_results": {"notes": ["No lower state came from starting with parallel or opposed spins."]}, "run_times": {"relaxation_and_ground_state": ["The learned potential PET-MAD, first guess at the structure, which DFT may not use (11 atoms): 12 s on 4 vCPUs (AMD EPYC).", "Our DFT code, r²SCAN single point, 7 runs (11 atoms): from 8 s (112 k-points, light settings) to 61 s (360 k-points) on 4 vCPUs, summing to 2.9 min.", "Our DFT code, r²SCAN single point, 4 runs (22 atoms, spin-polarised, light settings): from 31 s (4×4×4 k-mesh) to 66 s (56 k-points) on 16 vCPUs, summing to 3.0 min.", "Our DFT code, r²SCAN relaxation (11 atoms, 200 k-points, 5 steps): 11 s on 16 vCPUs (AMD EPYC).", "Our DFT code, r²SCAN single point with band energies (11 atoms, 200 k-points, bands at 88 k-points): 12 s on 16 vCPUs (AMD EPYC).", "Our DFT code, r²SCAN single point with density of states (11 atoms, 96 k-points, 768-point k-mesh for the density of states): 31 s on 4 vCPUs (AMD EPYC).", "Our DFT code, r²SCAN+SOC single point with density of states (11 atoms, 96 k-points, 768-point k-mesh for the density of states): 62 s on 16 vCPUs (Intel Xeon).", "Together these used 85 vCPU-minutes."]}}